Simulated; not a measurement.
{"title": "Al dissolved in ZrB₂", "series": ["Al in conducting borides, oxides and phosphides, between the sites", "Al in conducting borides, oxides and phosphides, on a metal's site", "Al in conducting borides, oxides and phosphides, on a non-metal's site", "Guests in ZrB₂, between the sites", "Guests in ZrB₂, on the B site", "Guests in ZrB₂, on the Zr site"], "method": "Plane-wave PAW DFT in our DFT code, in a neutral periodic cell of the ideal crystal, of fixed size, at 0 K, with no zero-point energy or spin–orbit coupling. The learned potential PET-OMat-S 1.0 proposed starting structures, and gives none of the values. r²SCAN relaxed them with quicker settings: a 2×2×2 k-mesh, a smearing of 0.2 eV, coarser grids, larger cores for a host's late metals, and plane waves that fade out around 390 eV. r²SCAN's energies are single points at those structures, on a 5×5×5 mesh (interpolated from a coarser one) with that cutoff at 390 eV and a search for lower electronic and magnetic states, and are extrapolated from a smearing of 0.1 eV to none. PBEsol, RPBE and optB86b-vdW gave single points on the coarse mesh, with spin only where r²SCAN has moments and with those structures stretched to each one's own lattice, and take r²SCAN's correction for the mesh.", "definitions": "A solution energy is that of putting one guest atom in the crystal, and is positive where that costs energy. The guest comes from face-centred cubic Al. A removed host atom goes to a reservoir at either of two limits. Each is where the host meets that pure element (hexagonal close-packed Zr; α-rhombohedral B) or, if that comes first, where the other element's vacancies cost nothing. Each method has its own limits, which are named as in r²SCAN. These are outer bounds, which ignore antisites, the host's other compounds and any that the guest would form. A relaxation volume is by how much the defect would swell the crystal at a fixed shape (which the bulk modulus also assumes), from the cell's pressure. The strain energy is roughly what that swelling would take off the solution energy, and hasn't been taken off. A route's highest saddle includes the making of any vacancy, and so is its activation energy in equilibrium, along its easiest direction. Routes and sites that aren't listed aren't compared, and may be lower.", "known_errors": "These solution energies haven't been checked against measurements. Interstitials' barriers in compounds haven't been checked against measurements. In compounds, activation energies were on average 51% off the measured ones, and 9 of 10 were too high. That misses our mark for the values. In tests, a final mesh 1.6 times as dense moved 9 solution energies by 0.03 eV on average (0.9% of their size, and 0.06 eV at most). Cells of twice the size moved 15 solution energies by 0.05 eV on average (1.4% of their size, and 0.19 eV at most). VASP in our DFT code's place moved 9 solution energies by 0.01 eV on average (0.3% of their size, and 0.03 eV at most).", "doubts": ["Some of these results are doubtful; see the notes after them."], "host": {"name": "ZrB₂", "structure": "AlB₂ type", "space_group": "P6/mmm (191)", "r²SCAN lattice constants, Å": [3.168, 3.168, 3.551], "r²SCAN bulk modulus, GPa": 243, "supercell": "192 sites, at least 12.67 Å from their images", "formation energy, eV per atom": {"r²SCAN": -1.07, "PBEsol": -1.08, "RPBE": -1.0, "optB86b-vdW": -1.05}, "r²SCAN mean Bader charges, e": {"Zr": 1.65, "B": -0.83}, "r²SCAN chemical potentials, in eV from the pure elements'": {"Zr-rich": {"Zr": 0.0, "B": -1.6}, "B-rich": {"Zr": -3.2, "B": 0.0}}}, "sites": {"on the Zr site": {"solution energy, eV": {"against pure Zr": {"r²SCAN": 3.61, "PBEsol": 3.56, "RPBE": 3.42, "optB86b-vdW": 3.54}, "Zr-rich": {"r²SCAN": 3.61, "PBEsol": 3.56, "RPBE": 3.42, "optB86b-vdW": 3.54}, "B-rich": {"r²SCAN": 0.42, "PBEsol": 0.32, "RPBE": 0.43, "optB86b-vdW": 0.39}}, "agreement": "r²SCAN, PBEsol, RPBE and optB86b-vdW put its value against pure Zr from 3.42 to 3.61 eV, a spread of 5% of r²SCAN's value.", "in r²SCAN": {"guest's nearest atoms' distances, Å": {"B": [2.52, 2.52, 2.52, 2.52, 2.52, 2.52, 2.52, 2.52, 2.52, 2.52, 2.52, 2.52], "Zr": [3.14, 3.14, 3.14, 3.14, 3.14, 3.14]}, "guest's Bader charge, e": 2.26, "guest's Bader volume, Å³": 5.0, "guest's moment, μB": 0.0, "relaxation volume, Å³": -4.6, "those distances in the perfect crystal, Å": {"B": [2.55, 2.55, 2.55, 2.55, 2.55, 2.55, 2.55, 2.55, 2.55, 2.55, 2.55, 2.55], "Zr": [3.17, 3.17, 3.17, 3.17, 3.17, 3.17]}, "guest's distance from the site, Å": 0.0, "largest move of a host atom, Å": 0.03, "strain energy of the fixed cell, eV": 0.01, "atoms around the guest (x y z from it, Å)": "B 1.56 -0.90 1.76; B 1.56 0.90 1.76; B 0.00 1.81 1.76; B 0.00 -1.81 1.76; B -1.56 0.90 1.76; B -1.56 -0.90 1.76; B -1.56 0.90 -1.76; B 1.56 -0.90 -1.76; B -1.56 -0.90 -1.76; B 0.00 -1.80 -1.76; B 0.00 1.80 -1.76; B 1.56 0.90 -1.76; Zr -1.57 -2.72 0.00; Zr 1.57 2.72 0.00; Zr 1.57 -2.72 0.00; Zr 3.14 0.00 0.00; Zr -1.57 2.72 0.00; Zr -3.14 0.00 0.00"}}, "on the B site": {"solution energy, eV": {"against pure B": {"r²SCAN": 3.36, "PBEsol": 3.48, "RPBE": 3.32, "optB86b-vdW": 3.35}, "Zr-rich": {"r²SCAN": 1.76, "PBEsol": 1.86, "RPBE": 1.83, "optB86b-vdW": 1.77}, "B-rich": {"r²SCAN": 3.36, "PBEsol": 3.48, "RPBE": 3.32, "optB86b-vdW": 3.35}}, "agreement": "r²SCAN, PBEsol, RPBE and optB86b-vdW put its value against pure B from 3.32 to 3.48 eV, a spread of 5% of r²SCAN's value.", "in r²SCAN": {"guest's nearest atoms' distances, Å": {"B": [2.01, 2.01, 2.01]}, "guest's Bader charge, e": 1.54, "guest's Bader volume, Å³": 6.2, "guest's moment, μB": 0.0, "relaxation volume, Å³": 11.4, "those distances in the perfect crystal, Å": {"B": [1.83, 1.83, 1.83]}, "guest's distance from the site, Å": 0.0, "largest move of a host atom, Å": 0.18, "strain energy of the fixed cell, eV": 0.05, "atoms around the guest (x y z from it, Å)": "B -1.74 1.01 0.00; B 0.00 -2.01 0.00; B 1.74 1.01 0.00; Zr 1.63 -0.94 -1.82; Zr 1.63 -0.94 1.82; Zr 0.00 1.88 1.82; Zr -1.63 -0.94 -1.82; Zr -1.63 -0.94 1.82; Zr 0.00 1.88 -1.82; B 3.21 0.01 0.00; B 1.59 -2.78 0.00; B -1.60 -2.78 0.00; B 1.61 2.77 0.00; B -1.61 2.77 0.00; B -3.21 0.01 0.00"}}, "added, as an interstitial": {"solution energy, eV": {"r²SCAN": 8.09, "PBEsol": 8.26, "RPBE": 7.87, "optB86b-vdW": 7.96}, "agreement": "r²SCAN, PBEsol, RPBE and optB86b-vdW put it from 7.87 to 8.26 eV, a spread of 5% of r²SCAN's value.", "in r²SCAN": {"form": "The guest is on a site of B, 0.05 Å from its centre. Empty or shared site: B (1.8 Å from the guest). An atom of B (2.1 Å from the guest) lies off the sites, 1.44 Å from an atom of B. An atom of B (2.1 Å from the guest) lies off the sites, 1.44 Å from an atom of B.", "guest's nearest atoms' distances, Å": {"B": [2.05, 2.05, 2.07, 2.08], "Zr": [2.63, 2.64]}, "guest's moment, μB": 0.0, "relaxation volume, Å³": 24.0, "atoms around the guest (x y z from it, Å)": "B -1.79 -1.00 0.00; B -0.03 2.05 0.00; B 2.04 -0.35 0.00; B 1.33 -1.60 0.00; Zr -1.66 0.96 -1.81; Zr -1.66 0.96 1.81; Zr -0.10 -1.91 1.85; Zr -0.10 -1.91 -1.85; Zr 1.60 1.04 -1.85; Zr 1.60 1.04 1.85; B -3.24 0.01 0.00; B -1.62 2.80 0.00; B 1.57 2.84 0.00; B -1.68 -2.78 0.00; B 3.42 0.30 0.00; B 1.45 -3.11 0.00", "strain energy of the fixed cell, eV": 0.22}}}, "compared": {"Zr-rich": {"lowest of these sites": {"r²SCAN": "B site", "PBEsol": "B site", "RPBE": "B site", "optB86b-vdW": "B site"}, "each route's highest saddle over the guest on its lowest site, eV": {"as an interstitial": {"r²SCAN": 10.62, "PBEsol": 10.28, "RPBE": 10.22, "optB86b-vdW": 10.25}, "by Zr vacancies": {"r²SCAN": 11.93, "PBEsol": 12.5, "RPBE": 11.33, "optB86b-vdW": 12.04}}, "lowest of these routes": {"r²SCAN": "as an interstitial", "PBEsol": "as an interstitial", "RPBE": "as an interstitial", "optB86b-vdW": "as an interstitial"}}, "B-rich": {"lowest of these sites": {"r²SCAN": "Zr site", "PBEsol": "Zr site", "RPBE": "Zr site", "optB86b-vdW": "Zr site"}, "each route's highest saddle over the guest on its lowest site, eV": {"as an interstitial": {"r²SCAN": 11.97, "PBEsol": 11.82, "RPBE": 11.61, "optB86b-vdW": 11.63}, "by Zr vacancies": {"r²SCAN": 6.88, "PBEsol": 7.56, "RPBE": 6.76, "optB86b-vdW": 7.11}}, "lowest of these routes": {"r²SCAN": "by Zr vacancies", "PBEsol": "by Zr vacancies", "RPBE": "by Zr vacancies", "optB86b-vdW": "by Zr vacancies"}}}, "notes_on_the_results": {"doubts": ["The route as an interstitial has doubts, which its own record lists.", "The route by Zr vacancies has doubts, which its own record lists."]}, "run_times": ["r²SCAN relaxation of the perfect supercell, in our DFT code (192 atoms): 78 s on 16 vCPUs (AMD EPYC).", "r²SCAN single points at the full cutoff, on the fine mesh with a search for lower electronic states, and on the coarse mesh, in our DFT code, 6 runs (192 to 193 atoms): 706 to 1,827 s each on 16 vCPUs (AMD EPYC, Intel Xeon).", "single points in PBEsol, RPBE, optB86b-vdW, in our DFT code, 4 runs (192 to 193 atoms): 174 to 634 s each on 8 vCPUs (AMD EPYC).", "relaxations of a reference crystal or molecule in each functional, in our DFT code, 8 runs (1 to 36 atoms): 5 to 49 s each on 8 vCPUs (AMD EPYC, Intel Xeon).", "a search for single sites' forms with the learned potential PET-OMat-S 1.0, which only proposes structures, 2 runs (192 atoms): 95 to 143 s each on 4 vCPUs (AMD EPYC, Intel Xeon).", "r²SCAN relaxations of one site, in our DFT code, 2 runs (192 atoms): 105 to 114 s each on 8 vCPUs (AMD EPYC).", "a search for forms and paths with the learned potential PET-OMat-S 1.0, which only proposes structures (193 atoms): 3,399 s on 8 vCPUs (AMD EPYC).", "a stretch of the search for the lowest path, which is many r²SCAN relaxations and elastic bands, in our DFT code, 20 runs (193 atoms): 687 to 7,215 s each on 16 vCPUs (AMD EPYC, Intel Xeon, Intel Xeon 6975P-C).", "a search for forms and paths with the learned potential PET-MAD-S 1.6, which only proposes structures (193 atoms): 6,379 s on 8 vCPUs (Intel Xeon).", "single points in HSE06, in our DFT code (193 atoms): 56 s on one H100."]}